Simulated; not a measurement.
{"step": "CH3CH2CH2C* → CH3CH2CHC* + H*", "face": "Ni(111)", "about": "Part of a network of reactions for the thermal atomic layer deposition of Ni on itself. The slab was cut from the crystal at rev-vdW-DF2's lattice (a = 3.497 Å), and is 6.1 Å thick, with its lowest 50% of atoms held. It's a magnet in rev-vdW-DF2, with up to 0.7 μB on an atom, and the learned potentials that proposed its structures take no spin. In rev-vdW-DF2's tests of this slab with Cl, CO and an adatom, a finer k-mesh than the energies' moved an energy of adsorption by up to 0.01 eV (0.8%), a wider cell (where the site was the same) by 0.007 eV (0.4%), and more held layers by 0.01 eV (0.6%), where the percentages are of those energies' mean size. r²SCAN+rVV10 makes the clean slab a stronger magnet than rev-vdW-DF2 does (0.81 μB an atom against 0.65), and can stand apart on it: counted from CH₄ and H₂, it puts a C atom 0.48 eV higher, against at most 0.13 on the pure metals without spin.", "method": "Plane-wave PAW DFT in our DFT code. rev-vdW-DF2 made the structures and vibrations, from starts that learned potentials proposed, and r²SCAN+rVV10, optB88-vdW and RPBE are single points on those structures. optB88-vdW is close kin to rev-vdW-DF2, so their agreement shows little, and RPBE has no dispersion, so it binds large fragments too weakly. A star marks what is adsorbed. Each fragment is alone in its cell on a clean face, where a film that grows is crowded and rough. Energies are electronic, with no zero-point energy unless they say so. The slab is Ni64, with its lowest 32 atoms held, in a cell of 0.85 nm² by 25 Å, with a dipole correction. Its k-mesh is 2×2 shifted for structures and 3×3 shifted for energies, which are extrapolated from a Gaussian smearing of 0.2 eV. Each energy had a search for lower electronic states. rev-vdW-DF2's also tested for a magnet, and the other methods have spin only where it found one. Wavenumbers are with the slab held still, so by the reduced mass the stretch of a bond to one of its atoms is too low, by up to about half where that atom is much the lighter. Reactants and products are each at their lowest found, and apart, from runs that aren't among those timed here. Atoms count as bonded within 1.22 times the sum of their covalent radii plus 0.1 Å, and hollows of different stacking aren't told apart.", "search": "The learned potential PET-MAD began 18 scans and 40 guesses with the bonds half made, and refined the lowest, which it also tried at 24 other places. Another learned potential climbed from 32 copies of the lowest tops. DFT tried 4 of the lowest paths, and a lower one may exist. Moves between sites and conformers are taken to be faster than the step. One calculator jumped between all these structures, which is the likely cause of any warning on its trajectory's energy.", "known_errors": ["Against 15 barriers of small molecules on Ru, Rh, Ir and NiAl, derived from measurements (three are those of functionals that match molecular beams, one of them RPBE), the mean absolute error was 0.41 eV (46% of the mean size) in rev-vdW-DF2, 0.50 (55%) in r²SCAN+rVV10, 0.35 (39%) in optB88-vdW and 0.16 (18%) in RPBE. On average rev-vdW-DF2 put the 7 from the gas 0.56 eV (77%) too low, the 5 splittings on the surface 0.29 eV (31%) too low and the 3 recombinations 0.28 eV (22%) too high. In rev-vdW-DF2, 29 differences between them of over 0.2 eV (0.87 on average) were 58% off, and 86% had the right sign. So rev-vdW-DF2 missed our pass mark (0.2 eV and 25%, with differences under 50% off and 85% right in sign). RPBE met it. Trends between faces are barely tested. No measured case had a halogen, a precursor or a large ligand, or was on Mo or a silicide.", "A random 162 steps were searched again on PET-MAD alone, about three times as hard and from another seed. In rev-vdW-DF2 its top was over 0.1 eV lower (about 14% of a typical barrier) in 24, and that much higher in 11. Only 10 of the lower ones were converged saddles that lead to the products, and those were at most 0.5 eV lower.", "As a test of the program alone, VASP made r²SCAN+rVV10 single points on the same structures for 1099 steps of smaller fragments without spin. Its barriers differed from our DFT code's by a mean 0.004 eV (0.6% of their mean size), and by at most 0.03."], "outcome": "The top is a saddle that was converged on DFT's forces, with a negative curvature along its mode. DFT relaxations from its two sides gave the structures before and after it. Those could stop at 0.05 eV/Å, so either may be a shelf and no true minimum.", "top_above_the_reactants_eV": {"rev-vdW-DF2": 0.76, "r²SCAN+rVV10": 0.69, "optB88-vdW": 0.85, "RPBE": 0.95, "range": "0.26 eV, 32% of their mean size (0.16 eV without RPBE)"}, "reaction_energy_eV": {"rev-vdW-DF2": 0.06, "r²SCAN+rVV10": -0.03, "optB88-vdW": 0.11, "RPBE": 0.25, "range": "0.28 eV, 249% of their mean size (0.14 eV without RPBE)", "signs": "too near zero to tell"}, "rates": {"about": "By transition-state theory, at kT/h over the highest in free energy of the top and the two sides, with no tunnelling, diffusion or count of equivalent paths. Where two fragments meet, a constant is per site, and is to be multiplied by both coverages. The adsorbate's atoms vibrate harmonically on a rigid slab, with imaginary modes and those under 50 cm⁻¹ raised to that, which understates the entropy of what is loosely bound.", "°C": [200, 300, 400], "forward": {"rev-vdW-DF2_zero_point_change_to_the_top_eV": -0.15, "rev-vdW-DF2_prefactor_over_the_top_at_300_°C_per_s": "5.1e+12", "log10_rate_constant_per_s": {"rev-vdW-DF2": [6.1, 7.3, 8.2], "r²SCAN+rVV10": [6.9, 8.0, 8.7], "optB88-vdW": [5.2, 6.5, 7.5], "RPBE": [4.1, 5.7, 6.8], "range": [2.8, 2.3, 1.9], "range_without_RPBE": [1.7, 1.5, 1.2]}}, "backward": {"rev-vdW-DF2_zero_point_change_to_the_top_eV": -0.02, "rev-vdW-DF2_prefactor_over_the_top_at_300_°C_per_s": "9.6e+12", "log10_rate_constant_per_s": {"rev-vdW-DF2": [5.6, 6.9, 7.9], "r²SCAN+rVV10": [5.4, 6.8, 7.8], "optB88-vdW": [5.2, 6.6, 7.6], "RPBE": [5.7, 7.0, 7.9], "range": [0.5, 0.4, 0.3], "range_without_RPBE": [0.4, 0.3, 0.3]}}}, "in_rev-vdW-DF2": {"apart": {"CH3CH2CH2C*": "C to 3 Ni", "CH3CH2CHC*": "C to 3 Ni; C to 1 Ni", "H*": "H to 3 Ni"}, "along_the_path": {"before": {"eV_against_the_top_on_the_structures_mesh": -0.72, "parting_C2–H4_Å": 1.11, "bonded": "C to 3 Ni"}, "top": {"eV_against_the_top_on_the_structures_mesh": 0.0, "parting_C2–H4_Å": 1.56, "bonded": "C to 3 Ni; C to 1 Ni; H to 1 Ni"}, "after": {"eV_against_the_top_on_the_structures_mesh": -0.59, "parting_C2–H4_Å": 2.7, "bonded": "C to 3 Ni; C to 1 Ni; H to 3 Ni"}}, "at_the_top": {"bonds_to_the_slab_Å": {"C1–Ni(s)": [1.83, 1.83, 1.9], "C2–Ni(s)": [2.16], "H4–Ni(s)": [1.55]}, "own_bonds_Å": {"C1–C2": 1.43, "C2–C5": 1.52, "C5–C8": 1.52}, "bader_charge_e": -0.39, "bader_charges_e": {"C1": -0.44, "C2": -0.05, "C5": 0.06, "C8": 0.03}, "work_function_eV": {"clean": 5.33, "with_it": 4.52}, "d_band_centre_of_the_bonded_atoms_when_clean_eV": -1.46, "moment_of_the_cell_μB": {"clean": 41.45, "with_it": 39.58}, "largest_move_of_a_slab_atom_Å": 0.13, "wavenumbers_cm-1": "944i 65 79 122 198 234 262 330 441 479 552 604 764 866 983 1019 1058 1073 1185 1226 1271 1322 1363 1406 1441 1443 1693 2892 2921 2932 2969 2987 3016", "structure_Å": "C1 0.00 0.00 1.21; C2 -0.88 0.53 2.21; H3 -0.52 1.44 2.72; H4 -1.96 1.33 1.42; C5 -1.74 -0.37 3.08; H6 -1.08 -0.74 3.89; H7 -2.04 -1.26 2.49; C8 -2.96 0.32 3.67; H9 -2.68 1.23 4.24; H10 -3.50 -0.35 4.35; H11 -3.66 0.63 2.88; Ni(s) -0.01 -1.43 0.08; Ni(s) -1.34 0.78 0.11; Ni(s) 1.24 0.73 0.08"}}, "run_times": ["a search for a fragment's poses with the learned potential PET-MAD (75 atoms): 394 s on 16 vCPUs (AMD EPYC).", "a search for a step's saddles with the learned potential PET-MAD (75 atoms): 1,029 s on 16 vCPUs (Intel Xeon).", "rev-vdW-DF2 search for a saddle and its ends in our DFT code, with the learned potential PET-MAD choosing the steps, 2 runs (75 atoms): 1,030 to 1,759 s each on 16 vCPUs (AMD EPYC, Intel Xeon).", "rev-vdW-DF2 relaxation of a slab in our DFT code (64 atoms): 78 s on 16 vCPUs (AMD EPYC).", "rev-vdW-DF2 single point on a slab in our DFT code, with a search for lower electronic states, 3 runs (64 to 75 atoms): 123 to 305 s each on 16 vCPUs (AMD EPYC, Intel Xeon).", "r²SCAN+rVV10 single point on a slab in our DFT code, with a search for lower electronic states, 2 runs (64 to 75 atoms): 660 to 859 s each on 16 vCPUs (AMD EPYC).", "optB88-vdW single point on a slab in our DFT code, with a search for lower electronic states, 2 runs (64 to 75 atoms): 268 to 463 s each on 16 vCPUs (Intel Xeon).", "RPBE single point on a slab in our DFT code, with a search for lower electronic states, 2 runs (64 to 75 atoms): 187 to 197 s each on 16 vCPUs (Intel Xeon).", "searches for saddles and their ends with a learned potential, and not DFT (75 atoms): 17 s on one shared H100.", "rev-vdW-DF2 force constants of an adsorbate by finite differences in our DFT code, 2 runs (75 atoms): 756 to 799 s each on 16 vCPUs (AMD EPYC)."]}